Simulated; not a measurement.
{"what": "The least recoil energy that knocks MoS off a surface, as in sputtering and in the ion step of plasma atomic layer etching", "surface": "bare Mo(100), then modified (added S: 6 in the cell, or 7.6 per nm²)", "kick": "It's given to the group MoS, led by its Mo, with ligands that it shared with its neighbours, along the outward normal. All its atoms get the same velocity, whereas a real collision usually hits one. Of a recoil of the Mo alone, only 75% would be the motion of the group as a whole, so its threshold could be quite different.", "series": "Other records change the material, its ending, the modifier, its coverage, the kicked atoms or the angle.", "method": "Born–Oppenheimer molecular dynamics in plane-wave PAW DFT, with r²SCAN in VASP, a cutoff of 400 eV and no dipole correction. It has a shifted 2×2 mesh, Gaussian smearing of 0.2 eV, whose free energy it follows, and the PAW files Mo and S.", "search": "The kicked atoms are given one common velocity, and the rest start still, at 0 K. Velocity Verlet moves them on VASP's forces, with no thermostat and a time step that keeps each move under about 0.1 Å. As bonds stretch, the electrons are solved again from spin-polarised starts, and a lower state is taken. A trial near the threshold then goes back to about where that state became the lower. The energy that it still gains is added to the outward motion of the kicked atoms and their ligands. A trial ends once the leading atom has turned back, or has come clear, with whatever it carries, by 2.5 Å more than the covalent radii's sum and at least 4 Å, or by 0.8 Å less once it's over the whole slab and pulled by under 0.2 eV/Å. One that does neither in 1.6 ps or 700 steps, or that nears the slab's next image, counts as not leaving. One that is clear counts as leaving if it has energy to spare. That is its kinetic energy along the normal, less the binding that remains and the numerical drift of the total energy, of which a hot molecule, or one with atoms that weren't kicked, is charged only its rise's share. The binding comes from the slab and the fragment calculated apart, each neutral and as it stands. Kicks are tried until one that takes it off and one that doesn't lie within 6%. That assumes that a stronger kick never does less, which can fail where the atom runs into others or can take them with it. Where that seemed likely, a weaker kick was tried too.", "limits": "This is one site and one direction, and counts only the first flight. What leaves is taken to be neutral, and the electrons stay in their lowest state that was found. Their total spin is free to change, which a real flight may be too quick for, and would then cost more. There are no vibrations, which would spread the threshold, and no spin–orbit coupling, which would lower it for a heavy open-shell atom. It isn't the ion energy at which sputtering begins, since an ion passes on only part of its energy, and that has to be turned outwards.", "check_against_measurements": "Three thresholds in r²SCAN were checked against electron-beam damage. A threshold's largest part is the energy to free an atom, which was checked by 24 elements' cohesive energies, without zero-point or spin–orbit terms. In r²SCAN those are a mean of 0.36 eV (6%) off, and the differences between elements 0.51 eV (25%), of which 94% have the right sign. The three thresholds meet the marks that were set beforehand, but those differences miss theirs, of 20%, so a comparison between elemental solids is rough. Mo's own cohesive energy is 5.70 eV, 16.5% under the measured one (Kittel, 2005). Its bonds to other elements weren't checked.", "slab": "Mo₅₆S₆, over 79 Å². The slab was cut from the bulk crystal, with 7 atomic layers. The lowest 2 are held at the bulk's places. The modified layer is the lowest, in r²SCAN+rVV10 in our DFT code, of those that learned potentials proposed after 7,786 trial structures. A plasma leaves a layer that is less ordered, and often thicker. Its lattice is r²SCAN+rVV10's, from our DFT code. Its free atoms were relaxed in r²SCAN in VASP, to a largest force of 0.04 eV/Å.", "threshold_in_r²SCAN": {"eV": 9.8, "between_eV": [9.715, 10.25], "found": "where the spare energy vanishes, by interpolation", "the_Mo_leaves_just_above_it_as": "MoS", "ratio_to_the_frozen_removal_energy": 1.07}, "the_kicked_atoms": {"about": "In r²SCAN, before the kick. Bonds are judged by distance, up to 1.25 times the covalent radii's sum, but none is counted between a compound's cations, and only one for an H on a non-metal. Bader's charges scatter by about 0.1 e between like atoms.", "kicked_mass_Da": 128.0, "depth_of_the_Mo_under_the_highest_atom_Å": 1.25, "bonds_to_the_rest_Å": {"Mo–Mo": [2.84, 2.84, 2.9, 2.9, 2.98, 2.98, 3.0, 3.0, 3.36], "Mo–S": [2.52, 2.52, 2.55], "S–Mo": [2.49, 2.49, 2.55, 3.12]}, "bonds_within_the_group_Å": {"Mo–S": [2.55]}, "in_the_way": "Going straight, a kicked Mo would pass 2.23 Å from S 57. They're 2.55 Å apart at rest, and their covalent radii sum to 2.59. So it probably has to squeeze past, and the threshold may not be a measure of its bonds alone.", "Bader_charges_e": {"the_kicked_Mo": 0.62, "the_whole_group": -0.14, "mean_of_the_atoms_that_hold_it": {"Mo": 0.3, "S": -0.82}}}, "frozen_removal_energy": {"about": "The energy to take the kicked atoms far away with every atom frozen, theirs and the slab's, as single points on the r²SCAN structure. The slab and the free atoms are each neutral, and each the lowest that a few starting spins led to. The other methods start from r²SCAN's electronic states, and only rVV10 has long-range dispersion. Nothing relaxes, so it's more than a desorption energy.", "eV": {"r²SCAN": 9.18, "r²SCAN+rVV10": 9.79, "PBEsol": 11.14, "RPBE": 8.35}, "the_methods": "agree that it costs energy", "spread_eV": 2.79, "spread_%_of_r²SCAN's": 30.4, "moments_in_r²SCAN_μB": {"free MoS": 4, "the slab that is left": 0.0}}, "trials_in_r²SCAN": [{"kick_eV": 9.715, "outcome": "MoS comes clear, but would fall back", "after_fs": 371, "steps_calculated": 99, "highest_rise_of_the_group's_centre_Å": 4.93, "kinetic_energy_along_the_normal_eV": 0.12, "binding_that_remains_eV": 0.21, "spare_eV": -0.1, "gained_by_changes_of_spin_state_eV": 0.01, "drift_of_the_total_energy_%_of_the_kick": 0.3}, {"kick_eV": 10.25, "outcome": "MoS leaves", "after_fs": 252, "steps_calculated": 73, "highest_rise_of_the_group's_centre_Å": 4.86, "kinetic_energy_along_the_normal_eV": 0.8, "binding_that_remains_eV": 0.21, "spare_eV": 0.55, "gained_by_changes_of_spin_state_eV": 0.01, "drift_of_the_total_energy_%_of_the_kick": 0.5}, {"kick_eV": 13.15, "outcome": "MoS leaves", "after_fs": 151, "steps_calculated": 59, "highest_rise_of_the_group's_centre_Å": 4.69, "kinetic_energy_along_the_normal_eV": 4.06, "binding_that_remains_eV": 0.22, "spare_eV": 3.81, "gained_by_changes_of_spin_state_eV": 0.02, "drift_of_the_total_energy_%_of_the_kick": 0.3}], "the_slowest_flight_that_left": {"about": "In r²SCAN, after the kick of 10.25 eV. The rise, the kinetic energy and the pull are along the normal, for the centre of mass of the kicked atoms with any ligands that hung on them, less any that have broken away. Their moment is that within the PAW spheres, which hold only part of it.", "columns": ["fs", "rise_Å", "kinetic_energy_eV", "the_cell's_potential_energy_eV", "pull_back_eV_per_Å", "moment_μB"], "rows": [[14.51, 0.56, 8.83, 1.37, 4.54, 0.0], [29.52, 1.06, 6.46, 3.34, 3.99, 1.7], [45.95, 1.54, 4.92, 4.53, 2.58, 2.19], [64.47, 2.02, 3.89, 5.8, 1.9, 2.33], [86.5, 2.52, 2.96, 6.57, 1.87, 2.81], [111.7, 3.0, 2.11, 7.19, 1.54, 2.92], [145.3, 3.54, 1.4, 7.64, 1.01, 2.97], [181.69, 4.03, 1.05, 7.79, 0.48, 3.22], [223.14, 4.53, 0.88, 8.15, 0.26, 3.19]], "hardest_pull_eV_per_Å": 5.12, "at_a_rise_of_Å": 0.81, "as_MoS_comes_clear": {"angle_from_the_normal_deg": 0, "kinetic_energy_of_its_sideways_motion_eV": 0.0, "kinetic_energy_of_its_rotation_and_vibration_eV": 0.23, "kinetic_energy_of_the_slab_eV": 1.04, "largest_move_of_an_atom_of_the_slab_Å": 0.39}}, "tests_of_the_method": {"The frozen removal energy in r²SCAN on a shifted 4×4 mesh": {"eV": 9.15, "difference_eV": -0.03, "difference_%": -0.3}, "The frozen removal energy in r²SCAN with harder or semicore PAW files at 600 eV": {"eV": 9.07, "difference_eV": -0.11, "difference_%": -1.2}}, "structure": {"about": "In Å, with atoms counted from 0.", "cell": [[8.893, 0.0, 0.0], [0.0, 8.893, 0.0], [0.0, 0.0, 24.8]], "symbols": ["Mo", "Mo", "Mo", "Mo", "Mo", "Mo", "Mo", "Mo", "Mo", "Mo", "Mo", "Mo", "Mo", "Mo", "Mo", "Mo", "Mo", "Mo", "Mo", "Mo", "Mo", "Mo", "Mo", "Mo", "Mo", "Mo", "Mo", "Mo", "Mo", "Mo", "Mo", "Mo", "Mo", "Mo", "Mo", "Mo", "Mo", "Mo", "Mo", "Mo", "Mo", "Mo", "Mo", "Mo", "Mo", "Mo", "Mo", "Mo", "Mo", "Mo", "Mo", "Mo", "Mo", "Mo", "Mo", "Mo", "S", "S", "S", "S", "S", "S"], "positions": [[0.0, 2.223, 2.0], [2.223, 4.446, 2.0], [0.0, 6.67, 2.0], [2.223, 0.0, 2.0], [4.446, 2.223, 2.0], [6.67, 4.446, 2.0], [4.446, 6.67, 2.0], [6.67, 0.0, 2.0], [0.0, 0.0, 3.572], [2.223, 2.223, 3.572], [0.0, 4.446, 3.572], [2.223, 6.67, 3.572], [4.446, 0.0, 3.572], [6.67, 2.223, 3.572], [4.446, 4.446, 3.572], [6.67, 6.67, 3.572], [0.0, 6.668, 5.106], [2.223, 0.0, 5.123], [0.0, 2.224, 5.106], [2.223, 4.447, 5.1], [4.446, 6.668, 5.106], [6.67, 0.0, 5.123], [4.446, 2.224, 5.106], [6.67, 4.447, 5.1], [0.0, 4.446, 6.703], [2.223, 6.666, 6.711], [0.0, 0.0, 6.681], [2.223, 2.226, 6.711], [4.446, 4.446, 6.702], [6.67, 6.666, 6.711], [4.446, 0.0, 6.68], [6.669, 2.226, 6.711], [0.0, 2.239, 8.237], [2.223, 4.446, 8.211], [0.0, 6.654, 8.237], [2.224, 0.0, 8.26], [4.446, 2.239, 8.237], [6.67, 4.446, 8.211], [4.446, 6.654, 8.237], [6.668, 0.0, 8.26], [0.0, 0.0, 9.758], [2.223, 2.189, 9.815], [0.0, 4.446, 9.809], [2.223, 6.704, 9.815], [4.446, 0.0, 9.759], [6.67, 2.189, 9.815], [4.446, 4.446, 9.808], [6.67, 6.704, 9.815], [0.0, 6.912, 11.371], [2.219, 0.0, 11.623], [0.0, 1.981, 11.371], [2.223, 4.446, 11.194], [4.446, 6.906, 11.368], [6.673, 0.0, 11.623], [4.446, 1.986, 11.368], [6.669, 4.446, 11.195], [2.222, 2.374, 12.457], [4.446, 0.0, 12.867], [-2.222, 6.519, 12.457], [2.223, 6.519, 12.457], [6.67, 2.374, 12.458], [0.0, 0.0, 12.878]], "held_atoms": [0, 1, 2, 3, 4, 5, 6, 7, 8, 9, 10, 11, 12, 13, 14, 15], "kicked_atoms": [49, 61], "direction_of_the_kick": [0, 0, 1], "moves_of_over_0.2_Å_by_the_end_of_the_trial_at_10.25_eV": {"Mo 44": [0.03, 0.0, 0.23], "Mo 48": [-0.02, -0.39, -0.03], "Mo 49": [-0.5, 0.0, 4.76], "Mo 50": [-0.02, 0.39, -0.03], "Mo 51": [0.21, 0.0, 0.27], "Mo 52": [0.03, -0.26, 0.13], "Mo 54": [0.03, 0.26, 0.13], "Mo 55": [-0.23, 0.0, 0.29], "S 56": [-0.06, -0.24, 0.05], "S 57": [0.07, 0.0, -0.34], "S 59": [-0.06, 0.24, 0.06], "S 61": [0.18, 0.0, 5.17]}}, "run_times": ["r²SCAN relaxation in VASP (62 atoms): 2,293 s on 32 vCPUs (AMD EPYC).", "single point in VASP (r²SCAN), 9 runs (60 to 62 atoms): 226 to 1,322 s each on 32 vCPUs (AMD EPYC, Intel Xeon).", "single points of a free atom or molecule in VASP, in several spin states (r²SCAN), 5 runs (2 atoms): 394 to 843 s each on 16 vCPUs (AMD EPYC, Intel Xeon).", "a leg of a r²SCAN trajectory in VASP, 11 runs (62 atoms): 1,786 to 7,474 s each on 32 vCPUs (AMD EPYC, Intel Xeon).", "single points in VASP (r²SCAN, r²SCAN+rVV10, PBEsol, RPBE), 2 runs (60 to 62 atoms): 348 to 482 s each on 32 vCPUs (Intel Xeon).", "single points of a free atom or molecule in VASP, in several spin states (r²SCAN, r²SCAN+rVV10, PBEsol, RPBE) (2 atoms): 453 s on 16 vCPUs (AMD EPYC).", "r²SCAN single point in VASP, with Bader's charges by critic2 (62 atoms): 358 s on 32 vCPUs (AMD EPYC)."]}